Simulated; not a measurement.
{"what": "Modifying a surface, as before an etch: added H, on bare Ge(100), with buckled dimers (p(2×2))", "coverage": "6 H atoms in the cell, which is 4.7 per nm², or 3/4 for each (1×1) cell of the unreconstructed face", "series": "The coverage changes, through 2, 4, 6, 8, 10, 12 and 16 in the cell.", "method": "Plane-wave PAW DFT in our DFT code, with a smooth cutoff centred on 570 eV, a Γ-centred 3×3 mesh, a dipole correction, and Gaussian smearing of 0.02 eV, extrapolated to zero. Slabs and gases were relaxed in r²SCAN+rVV10. RPBE, rev-vdW-DF2 and HSE06 are single points on the r²SCAN+rVV10 structures and lattice, and of those only rev-vdW-DF2 has dispersion. The cell keeps the untreated lattice, so a modified layer can be strained. Energies have no zero-point, thermal or spin–orbit terms, and none is a barrier. Each slab's energy had a search for lower electronic states, spin-polarised ones included (a lighter one in HSE06). Each gas is the lowest of a few shapes, in each functional's own lowest spin, which needn't be the measured ground state.", "starting_surface": "Ge₅₆H₁₆, over 128.0 Å². The slab was cut from the bulk crystal, with 7 atomic layers and an H-capped back. The lowest 2 layers and their H are held. The p(2×2) buckling stands in for the real face's closely related c(4×2).", "search": "Basin hopping with short anneals, on the learned potentials PET-MAD-XS and PET-MAD-S (1.6), which have no spin, tried 6,575 structures, with the added atoms on the surface, in its bonds and beneath it. The lowest structures on like materials and with other added elements were also tried here, first on a learned potential. The surface's own atoms could move, but none was added or lost. A structure didn't count if a molecule had come off (but for a hydride that hydrogen bonds hold), if two like added atoms had bonded, if one lay among the held atoms, or if it stood over 6 Å above the starting top. DFT calculated 16 of them and relaxed 7, with PET-MAD-S choosing the optimiser's steps. The lowest in this cell needn't be the real surface's form, nor one that it can reach.", "known_errors": "This kind's check against measurements passed for structures, and missed for energies and levels. In r²SCAN+rVV10, 25 bond lengths of adatoms on metals, Si and Ge were off by a mean 1.3% (0.03 Å), and the commonest site was right in all 30 layers, though for I on Ni(100) the lowest structure was a rebuilt one, and not the measured overlayer. It overbound H, O, Cl and I on metals by a mean 12% of the bond to the free atom (0.41 eV in 14 cases, against a mark of 8%), and by 28% in the four with a halogen. On those 14, rev-vdW-DF2 erred by 12% and RPBE by 5%. They take the lowest calculated coverage, which can be below the measured one. In r²SCAN+rVV10, eight changes of a work function, ionisation energy or electron affinity were off by a mean 38% (0.51 eV, against a mark of 25%), and 11 of 12 measured signs were right. The largest error was 87% (2.6 eV), for O on diamond, where the search found a rebuilt layer that the real surface needn't have. No binding energy was checked on a semiconductor. Against nine measured enthalpies of reactions among main-group gases, the bare electronic energies were off by a mean 2% (0.16 eV) in r²SCAN+rVV10, 8% in RPBE, 5% in rev-vdW-DF2 and 2% in HSE06. Against four of tungsten's fluorides, which also lack spin–orbit coupling, r²SCAN+rVV10 overbound by a mean 7% (0.9 eV). Removal energies haven't been checked against measurements, and aren't etch rates. They can jump by several eV between coverages, with how well the hole heals. Of about 1,600 whose remaining atoms another calculation also reached, a fifth were over 10% lower with the rest in its lowest known form. RPBE's removal energies can be far below the others'. In one test each on Si, TiN and HfO₂, relaxing the slabs in RPBE at its own volume raised them by 1, 5 and 19% (up to 0.65 eV), which closed under a fifth of that difference. A second search, twice as hard and from another seed, ended over 0.05 eV a cell above or below the first in 3 of 78 plain overlayers, and in 33 of 76 rebuilt layers. Those 33 differed by a median 3% of the mean reaction energy (0.04 eV), and four by over 10%. On the same structures and one k-point, VASP differed from our DFT code by a mean 0.7% in both 173 reaction energies (0.01 eV) and 100 removal energies (0.03 eV).", "lowest_structure_in_r²SCAN+rVV10": "The added atoms lie on the surface, and break none of its back bonds.", "reaction_energies_eV (negative is downhill)": [{"reaction": "1/2 H₂(g) → H(surface)", "mean_from_the_starting_surface": {"r²SCAN+rVV10": -0.65, "RPBE": -0.37, "rev-vdW-DF2": -0.44, "HSE06": -0.63}, "methods_on_its_sign": "they agree", "mean_from_4_to_6_in_the_cell": {"r²SCAN+rVV10": -0.66, "RPBE": -0.38, "rev-vdW-DF2": -0.44, "HSE06": -0.65}}, {"reaction": "H(g) → H(surface)", "mean_from_the_starting_surface": {"r²SCAN+rVV10": -2.98, "RPBE": -2.66, "rev-vdW-DF2": -2.86, "HSE06": -2.9}, "methods_on_its_sign": "they agree"}], "taking_off_an_atom": {"about": "The energy to take one atom of the surface into the gas, alone or with ligands from within 5 Å. PET-MAD-S ranked up to 12 unlike atoms that have enough within that reach, mostly with only their own and the nearest others, and DFT relaxed what the easiest of those left behind. That had no further search, so each value is an upper bound on its reaction's energy in this cell. A lone atom was taken from a modified site. Bonds and moves are net changes, since a like atom can drop into the hole. Only these products were tried.", "from_this_surface": [{"leaves_as": "GeH(g)", "its_unpaired_electrons_in_r²SCAN+rVV10": 1, "energy_eV": {"r²SCAN+rVV10": 5.44, "RPBE": 4.23, "rev-vdW-DF2": 4.76, "HSE06": 5.25}, "methods_on_the_sign": "they agree", "bonds_cut": {"Ge–Ge": 3, "Ge–H": 1}, "its_ligands": "It had none of its 1 ligand, and took 1 from other atoms.", "atoms_tried": 11, "largest_move_of_the_rest_Å": 0.54}, {"leaves_as": "GeH₂(g)", "its_unpaired_electrons_in_r²SCAN+rVV10": 0, "energy_eV": {"r²SCAN+rVV10": 5.02, "RPBE": 3.64, "rev-vdW-DF2": 4.11, "HSE06": 4.74}, "methods_on_the_sign": "they agree", "bonds_cut": {"Ge–Ge": 3, "Ge–H": 2}, "its_ligands": "It had none of its 2 ligands, and took 2 from other atoms.", "atoms_tried": 12, "largest_move_of_the_rest_Å": 0.6}, {"leaves_as": "GeH₄(g)", "its_unpaired_electrons_in_r²SCAN+rVV10": 0, "energy_eV": {"r²SCAN+rVV10": 4.4, "RPBE": 2.88, "rev-vdW-DF2": 3.38, "HSE06": 4.19}, "methods_on_the_sign": "they agree", "bonds_cut": {"Ge–H": 3, "Ge–Ge": 3}, "its_ligands": "It had 1 of its 4 ligands, and took 3 from other atoms.", "atoms_tried": 4, "largest_move_of_the_rest_Å": 0.6}], "from_the_starting_surface": [{"leaves_as": "Ge(g)", "its_unpaired_electrons_in_r²SCAN+rVV10": 2, "energy_eV": {"r²SCAN+rVV10": 5.17, "RPBE": 4.04, "rev-vdW-DF2": 4.58, "HSE06": 4.93}, "methods_on_the_sign": "they agree", "bonds_cut": {"Ge–Ge": 3}, "atoms_tried": 4, "largest_move_of_the_rest_Å": 0.74}]}, "the_modified_layer": {"about": "All in r²SCAN+rVV10, as means over each group. For the surface's own atoms, two numbers are the values before and after the modification. Bonds are judged by distance. A back bond joins two of the starting surface's atoms, other than H and terminal groups, and counts as broken once it's 25% longer or another atom has gone into it. ICOHP (more negative for a stronger covalent bond, and not a bond energy) and the bond order ICOBI come from our DFT code's own, still provisional projection, and compare only between bonds of the same elements. Bader's charges are left out where their basins are in doubt. Löwdin's depend on the projection, and show only trends.", "added_atoms": [{"atoms": "6 H, bonded to 1 Ge", "height_over_those_Å": 1.44, "Bader_charge_e": -0.31, "Löwdin_charge_e": -0.02, "H–Ge": {"length_Å": 1.538, "ICOHP_eV": -6.05, "ICOBI": 0.93}}], "lowest_and_highest_added_atom_over_the_starting_top_Å": [1.02, 1.03], "mean_distance_to_the_nearest_like_added_atom_Å": {"H": 3.56}, "the_surface's_atoms": [{"atoms": "6 Ge, bonded to 1 H of the added atoms", "rise_Å": 0.0, "Bader_charge_e": [0.07, 0.31], "change_of_Löwdin_charge_e": 0.04, "back_bonds_an_atom": {"before": 3.0, "kept": 3.0}, "kept_back_bonds": {"to": "Ge", "length_Å": [2.5, 2.465], "ICOHP_eV": [-4.86, -5.06], "ICOBI": [0.904, 0.897]}}], "broken_back_bonds_in_the_cell": 0}, "levels_eV": {"about": "The edges are the highest filled and lowest empty levels on the mesh, from the vacuum over the top face. The whole slab's are often states of its untreated back. They are a thin slab's, which may be surface states, and aren't the bulk's ionisation energy or electron affinity.", "edges": {"r²SCAN+rVV10": {"before": {"whole_slab": [-4.97, -4.65]}, "after": {"whole_slab": [-4.94, -4.09]}}, "HSE06": {"before": {"whole_slab": [-5.07, -4.41]}, "after": {"whole_slab": [-5.1, -3.87]}}}, "rise_of_the_vacuum_level_over_the_held_atoms'_potential": {"r²SCAN+rVV10": -0.14, "RPBE": -0.04, "rev-vdW-DF2": -0.03, "HSE06": -0.09}}, "other_structures": {"others_that_r²SCAN+rVV10_relaxed_to_within_0.01_to_0.2_eV_a_cell": 0}, "structure": {"about": "Relaxed in r²SCAN+rVV10, in Cartesian Å, and without its 48 deepest atoms.", "cell": [[11.313, 0.0, 0.0], [0.0, 11.313, 0.0], [0.0, 0.0, 29.0]], "added": ["H 11.15 0.17 12.71", "H 0.13 5.50 12.71", "H 5.81 11.18 12.71", "H 8.63 2.69 12.70", "H 2.66 3.00 12.70", "H 8.31 8.65 12.70"], "others": ["Ge 3.20 8.11 11.67", "Ge 2.25 3.38 11.27", "Ge 7.93 9.06 11.27", "Ge 10.77 0.54 11.27", "Ge 9.01 2.31 11.26", "Ge 0.52 5.18 11.25", "Ge 6.14 10.79 11.25", "Ge 4.88 6.43 10.89", "Ge 1.56 7.06 10.07", "Ge 4.25 9.75 10.07", "Ge 4.15 4.28 10.01", "Ge 7.03 7.17 10.01", "Ge 9.98 4.17 10.00", "Ge 7.15 1.33 10.00", "Ge 9.81 9.99 10.00", "Ge 1.32 1.50 10.00", "Ge 0.01 8.48 8.74", "Ge 2.83 11.30 8.74", "Ge 8.49 5.65 8.70", "Ge 5.66 2.82 8.70", "Ge 2.80 5.69 8.46", "Ge 5.62 8.51 8.46", "Ge 8.48 0.01 8.45", "Ge 11.31 2.83 8.45"]}, "beyond_DFT": {"method": "The RPA is exact exchange and the random-phase approximation's correlation on PBEsol's orbitals, in our DFT code, as single points without spin on the r²SCAN+rVV10 structures, and rSE adds renormalised single excitations. The slabs have one shifted k-point, or 2×2 where that needed a large correction, and 10 Å or more of vacuum, and the response a cutoff of 200 eV, with our DFT code's own corrections for the mesh and that cutoff. A 2×2 mesh moved three such energies by at most 2%, and six with large corrections by 1 to 22% (about 0.02 eV at most). 400 eV moved three on Si(100) by about 1%. These values haven't been checked against measurements.", "k_mesh": "1×1", "reaction": "1/2 H₂(g) → H(surface)", "mean_from_the_starting_surface_eV": {"RPA": -0.54, "RPA+rSE": -0.59}}, "run_times": ["r²SCAN+rVV10 relaxation of the starting surface in our DFT code, with other functionals' single points (72 atoms): 644 s on 16 vCPUs (AMD EPYC).", "r²SCAN+rVV10 relaxations of a gas in our DFT code, with other functionals' single points, 6 runs (1 to 5 atoms): 29 to 582 s each on 8 vCPUs (AMD EPYC, Intel Xeon).", "r²SCAN+rVV10 relaxations with the treatment undone, in our DFT code (72 atoms): 652 s on 16 vCPUs (Intel Xeon 6975P-C).", "r²SCAN+rVV10 relaxations of the surfaces that products leave behind, in our DFT code, with other functionals' single points, 3 runs (71 to 76 atoms): 2,861 to 11,311 s each on 16 vCPUs (AMD EPYC, Intel Xeon).", "HSE06 single points in our DFT code, from r²SCAN+rVV10's states, 2 runs (71 to 78 atoms): 129 to 132 s each on one H200.", "basin hopping on the learned potentials PET-MAD-XS and PET-MAD-S (1.6), 2 runs (78 atoms): 897 to 909 s each on 16 vCPUs (AMD EPYC).", "r²SCAN+rVV10 relaxations of a coverage's candidates in our DFT code, with other functionals' single points (78 atoms): 5,160 s on 16 vCPUs (AMD EPYC).", "relaxations with a learned potential, and not DFT, 2 runs (78 atoms): 1 s each on one shared H100.", "HSE06 single points in our DFT code, from r²SCAN+rVV10's states (76 atoms): 67 s on one H100.", "the RPA on PBEsol's orbitals, in our DFT code, 2 runs (72 to 78 atoms): 48 to 50 s each on one H200.", "the RPA on PBEsol's orbitals, in our DFT code (2 atoms): 11 s on one H100."]}